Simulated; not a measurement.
{"property": "adsorption energy", "adsorbate": "GaMe3", "adsorbate_name": "trimethylgallium", "adsorbate_formula": "C3H9Ga", "surface": "bare tetragonal W₂N(001), of the β-Mo₂N type", "series": ["Adsorption of the compounds MMe3 on bare tetragonal W₂N(001), of the β-Mo₂N type, changing the central atom M", "Adsorption of GaMe3 on the bare (100) faces of cubic nitrides and carbides, changing the compound"], "definition": "The energy of the slab with one adsorbate, less those of the relaxed clean slab and the free adsorbate, so that a negative one means binding. It has no zero-point, thermal or spin–orbit term.", "method": "Plane-wave PAW DFT, with a dipole correction and Gaussian smearing of 0.2 eV, extrapolated to none. r²SCAN+rVV10 relaxed the slabs at a cutoff of 570 eV with a shifted 2×2 mesh, and their energies are single points with a Γ-centred 3×3 mesh. rev-vdW-DF2 and vdW-DF2 each relaxed the lowest structure and its references again, with no search of its own (so a looser form may be lower in it) and with the slab scaled to its own lattice, at 510 eV (570 for vdW-DF2). The free adsorbate is in a box, at Γ with 0.01 eV of smearing, relaxed from a conformer that the learned potential OrbMol chose. The DFT code's cutoffs are the middle of a smooth edge, and its single points have its search for lower electronic states. The slab's runs have no spin.", "slab": "The slab was cut from the bulk crystal, with 4 atomic layers. The lowest 2 are held at the bulk's places. The best arrangements from annealing with the learned potential PET-MAD-S were at most 0.01 eV lower in DFT. Its cell has 64 W and 32 N, and one adsorbate on one side, which is 0.68 per nm².", "search": "The learned potential PET-MAD with D3 and another learned potential proposed poses from 240 starts and 48 further moves. DFT took a few steps in 13 trials, and went on to relax 6. The search was for the whole molecule, and didn't look for its reactions, whose products may lie much lower. Starts were put in contact, so a barrier may lie between the gas and a structure here.", "known_errors": "Against 5 measured energies of small molecules on RuO₂, IrO₂ and TiN, r²SCAN+rVV10 failed our check. It missed them by 0.47 eV on average (41% of their mean), mostly binding too strongly. The other methods' errors in the energies were 31% in rev-vdW-DF2, 17% in vdW-DF2 and 36% in RPBE. None of those adsorbates had Ga. Against the RPA on its own structures, on Cu, Ru, Mo and TiN, r²SCAN+rVV10 bound molecules more strongly by 0.42 eV on average (44%, in 38 cases), and atoms and radicals by 0.45 eV (12%, in 17). rev-vdW-DF2 did so by 21% and 13%. In 70 random cases, two searches that were at least as thorough as this one differed by over 0.05 eV in five (by up to 1.2 eV, or about 50%), and in a sixth only one of them found a minimum with the molecule whole. So a lower structure is missed in a few per cent or more. In 25 cases, 1.3 to 2 times the area moved the energy by 0.02 eV on average (1%), and 0.19 at most. On ten metallic faces two more held layers moved CO's and O's energies by 0.06 eV on average (2%), and by 0.13 at most.", "notes": ["This ordered crystal is a model of the cubic phase, whose N atoms are disordered.", "The energies here count from a higher, metastable form."], "adsorption_energy_eV": {"r²SCAN+rVV10": -1.58, "rev-vdW-DF2": -1.15, "vdW-DF2": null}, "why_null": {"vdW-DF2": "It didn't keep this form in that functional. It is split into C2H6Ga (bonded to the surface's W) and CH3 (bonded to the surface's W). Within the adsorbate 1 Ga–C bond opened."}, "agreement": "The 2 functionals agree on the sign. They span 0.43 eV, or 27% of r²SCAN+rVV10's value.", "lower_product_from_another_start": {"about": "So in r²SCAN+rVV10 the whole adsorbate is at best metastable. The barrier to this wasn't calculated and may be high, and other products may lie lower.", "binding": "It is split into CH3Ga (bonded to the surface's W) and 2 × CH3 (bonded to the surface's W). Within the adsorbate 2 Ga–C bonds opened.", "energy_from_the_same_zero_eV": {"r²SCAN+rVV10": -3.53, "rev-vdW-DF2": -3.14, "vdW-DF2": -2.66}}, "log10_of_the_desorption_rate_per_s": {"about": "Only an estimate, which takes the binding energy for the barrier. Its prefactor of 1e16 per second is assumed, and could be off by two or three powers of ten. Each 0.1 eV of error in the energy is about another, and r²SCAN+rVV10 mostly binds too strongly, so the true rate is probably higher, and may lie outside the range. A reaction may come first.", "150 °C": {"r²SCAN+rVV10": -3, "range_over_the_functionals": [-3, 2]}, "300 °C": {"r²SCAN+rVV10": 2, "range_over_the_functionals": [2, 6]}}, "in_r²SCAN+rVV10": {"geometry": {"about": "A bond here is a distance within 0.4 Å of the sum of two covalent radii, or 0.3 Å with H.", "binding": "Its Ga is bonded to 1 N and 1 W of the surface; 2 of its C are each bonded to 1 W of the surface; 2 of its H are each bonded to 1 W of the surface.", "bonds_to_the_surface": {"adsorbate Ga (which had bonds to 3 C) to surface W (which had 2 N among its neighbours)": {"ang": [2.81], "bond_index_ICOBI": [0.12]}, "adsorbate Ga (which had bonds to 3 C) to surface N (which had bonds to 5 W)": {"ang": [2.04], "bond_index_ICOBI": [0.48]}, "adsorbate C (which had bonds to 1 Ga and 3 H) to surface W (which had 2 N among its neighbours)": {"ang": [2.56], "bond_index_ICOBI": [0.24]}, "adsorbate H (which had bonds to 1 C) to surface W (which had 3 N among its neighbours)": {"ang": [2.15, 2.18], "bond_index_ICOBI": [0.07, 0.06]}, "adsorbate C (which had bonds to 1 Ga and 3 H) to surface W (which had 3 N among its neighbours)": {"ang": [2.73], "bond_index_ICOBI": [0.14]}}, "height_of_its_lowest_Ga_over_the_outermost_N_and_W_ang": 1.96, "its_most_changed_bonds_free_and_adsorbed_ang": {"Ga–C": [[1.96, 2.054], [1.96, 2.005], [1.96, 2.001]], "C–H": [[1.094, 1.116], [1.093, 1.115], [1.093, 1.101], [1.09, 1.095]]}, "angles_free_and_adsorbed_deg": {"at its bonded Ga": [[119.9, 120.0, 120.1], [103.8, 110.3, 122.4]]}, "largest_move_in_the_slab_but_for_H_ang": {"N": 0.19}, "shortest_distance_to_its_periodic_images_ang": 7.28}, "parts_of_the_energy_eV": {"straining_the_slab": 0.28, "straining_the_adsorbate": 0.87, "joining_the_two_in_those_shapes": -2.73}, "rVV10's_term_within_the_whole_eV": -0.63, "bader_charges_e": {"net_on_the_adsorbate's_atoms": -0.06, "at_its_closest_bonds_before_and_after": {"adsorbate Ga (which had bonds to 3 C)": [1.31, 1.37], "surface N (which had bonds to 5 W)": [-1.61, -1.72], "surface W (which had 2 N among its neighbours)": [0.65, 0.74], "adsorbate H (which had bonds to 1 C)": [-0.01, -0.05]}}, "dipole_of_the_free_adsorbate_debye": 0.0, "work_function_clean_and_covered_eV": [3.88, 3.37], "d_band_centre_of_the_clean_site_from_the_fermi_level_eV": {"W": -0.26}, "other_relaxed_structures": [{"binding": "Its Ga is bonded to 1 N of the surface; 2 of its C are each bonded to 1 W of the surface.", "closest_bonds": ["adsorbate Ga (which had bonds to 3 C) to surface N (which had bonds to 5 W), 2.06 Å", "adsorbate C (which had bonds to 1 Ga and 3 H) to surface W (which had 3 N among its neighbours), 2.55 Å"], "energy_from_the_same_zero_eV": -1.55}], "structure": {"about": "In Å, from the slab's nearest atom, with z along the outward normal.", "cell_ang": [[12.103, 0.0, 0.0], [0.0, 12.103, 0.0], [0.0, 0.0, 27.0]], "adsorbate": ["Ga -0.33 0.29 1.99", "C -1.64 1.83 2.38", "H -1.83 1.33 3.34", "H -2.64 2.07 2.04", "H -1.09 2.74 2.59", "C 1.43 0.99 2.65", "H 2.05 1.72 2.07", "H 2.13 0.20 2.92", "H 1.18 1.57 3.54", "C -1.09 -1.45 2.62", "H -0.30 -2.11 2.98", "H -1.74 -1.17 3.46", "H -1.75 -2.13 2.03"], "nearest_atoms_of_the_slab": ["N 0.00 0.00 0.00", "W -1.64 -1.58 -0.05", "W 1.58 1.63 -0.06", "N -3.11 3.10 0.09", "N -3.14 -3.06 0.20", "W -1.59 1.58 -0.16", "N 3.05 3.13 0.21", "W -4.64 1.54 -0.11", "W -1.57 -4.53 -0.19", "W -1.55 4.62 -0.11", "W 4.52 1.56 -0.20", "W 1.50 -1.51 -0.24", "W -4.61 -1.48 -0.19", "W 1.47 4.60 -0.19", "W -4.59 4.57 -0.21"]}}, "as_the_other_functionals_relaxed_it": {"rev-vdW-DF2": {"lattice_longer_by_percent": 0.4, "bond_from_its_Ga_to_W_ang": 2.84}}, "orbital_levels_from_the_vacuum_eV": {"about": "An empty level within 1.2 eV of the vacuum is left out.", "r²SCAN+rVV10": {"free_adsorbate": {"highest_filled": -6.41}}}, "runs_below": "They are those on the slab with its adsorbate, and any that ran out of memory. The references' had like inputs, and are left out with their warnings. The first steps were stopped after six on purpose, which the DFT code can call a failure.", "run_times": ["relaxations with a learned potential, and not DFT (109 atoms): 17 s on one shared H100.", "search for poses with the learned potential PET-MAD-S 1.6.0 and D3 (109 atoms): 1,151 s on 16 vCPUs (AMD EPYC).", "r²SCAN+rVV10 first steps from several poses in the DFT code, 4 runs (109 atoms): 688 to 2,285 s each on 8 vCPUs (Intel Xeon).", "r²SCAN+rVV10 relaxation, 6 runs (109 atoms): 406 to 1,445 s each on 8 vCPUs (AMD EPYC, Intel Xeon).", "r²SCAN+rVV10 single point, 3 runs (109 atoms): 461 to 718 s each on 16 vCPUs (Intel Xeon).", "rev-vdW-DF2 relaxation, 2 runs (109 atoms): 926 to 2,084 s each on 8 vCPUs (Intel Xeon).", "rev-vdW-DF2 single point, 2 runs (109 atoms): 106 to 260 s each on 16 vCPUs (AMD EPYC, Intel Xeon).", "vdW-DF2 relaxation, 2 runs (109 atoms): 1,796 to 2,143 s each on 8 vCPUs (AMD EPYC, Intel Xeon).", "vdW-DF2 single point, 2 runs (109 atoms): 137 to 250 s each on 16 vCPUs (AMD EPYC, Intel Xeon)."]}